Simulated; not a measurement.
{"formula": "Y5V2O12", "space_group": "P-1", "property": "lattice thermal conductivity", "of": {"temperature_K": 300}, "method": {"name": "harmonic phonons by finite displacements in r²SCAN+U", "program": "Our DFT code for the forces and phonopy 4.13 for the interpolation, with our own scripts for the force constants and sums", "known_error": "In our tests of r²SCAN, 11 of 136 crystals with a measured structure had an imaginary mode, and in 7 crystals whose lowest mode was at 20i to 73i cm⁻¹, VASP's lay within 9 cm⁻¹ of it."}, "notes": ["Those differ slightly, which adds to the error of any difference between the runs, and can by itself fail a check.", "Wavevectors q are in the reciprocal axes of the conventional cell.", "The remaining notes are on the crystal's structure and ground state.", "r²SCAN+U can choose the wrong magnetic order, or give one to a crystal that really has none.", "A U can give moments to a compound with one d electron that really has none, as it does the metal SrVO₃, and VO₂, whose ions really pair."], "caution": "The crystal's structure or ground state is in some doubt; see the notes after the results.", "structure": {"cell": {"a": 5.757, "b": 6.701, "c": 7.269, "alpha": 105.66, "beta": 90.28, "gamma": 115.27}, "sites": [["Y", "1a", 0, 0, 0], ["Y", "2i", 0.3083, 0.6127, 0.1416], ["Y", "2i", 0.3075, 0.6197, 0.6693], ["V", "2i", 0.2328, 0.0003, 0.4783], ["O", "2i", 0.0036, 0.0021, 0.6847], ["O", "2i", 0.095, 0.6911, 0.9218], ["O", "2i", 0.1015, 0.6855, 0.4249], ["O", "2i", 0.4044, 0.3067, 0.076], ["O", "2i", 0.4157, 0.3159, 0.5802], ["O", "2i", 0.4857, 0.9999, 0.3182]], "relaxed_in": "r²SCAN+U (U = 1 eV on V)", "starting_structure": "a calculated one from the Alexandria database"}, "values": {"conductivity_W_per_m_K": null}, "ground_state": {"method": "r²SCAN+U", "program": "our DFT code", "energy_above_hull_meV_per_atom": 10, "magnetic_order": "antiferromagnetic"}, "notes_on_the_results": {"notes": ["No conductivity was calculated, since the Boltzmann equation needs every phonon to be real.", "There are imaginary modes at 8 of the 8 wavevectors that were calculated. The lowest calculated mode is 330i cm⁻¹ at q = (1/2, 0, 0). It has 65% of its kinetic energy on O and 28% on V, and moves the atoms mostly along a. O moves furthest. So the crystal, as calculated, would distort at 0 K.", "The remaining notes are on the crystal's structure and ground state.", "The crystal's relaxation began in space group C2/m with 19 atoms in the primitive cell, and didn't keep that symmetry.", "The pattern of the opposed spins is in doubt, since the order that was lowest in rougher runs seems to lack a change of structure by which the ground state gained."]}, "run_times": {"this_property": ["Our DFT code, r²SCAN+U single point, 270 runs (spin-polarised): from 72 s (38 atoms, 72 k-points) to 5.3 min (76 atoms, 36 k-points) on 16 vCPUs, summing to 13 h.", "Our DFT code, r²SCAN+U single point (76 atoms, 36 k-points, spin-polarised): 6.2 min on 16 vCPUs (AMD EPYC).", "Our DFT code, PBEsol+U single point, 2 runs (38 atoms, spin-polarised): 16 s (24 k-points) and 33 s (96 k-points) on 16 vCPUs (AMD EPYC).", "Our DFT code, PBEsol+U relaxation (38 atoms, 24 k-points, spin-polarised, 7 steps): 36 s on 16 vCPUs (AMD EPYC).", "Our DFT code, PBEsol+U single point with band energies, 2 runs (38 atoms, 96 k-points, spin-polarised): 58 s (bands at 67 k-points) and 81 s (bands at 107 k-points) on 16 vCPUs (AMD EPYC).", "Our DFT code, PBEsol+U DFPT permittivity and Born charges with their ground state (38 atoms, 60 k-points, 96-point k-mesh for the field's response in a reduced basis, spin-polarised): 14 min on 32 vCPUs (AMD EPYC).", "phonopy, phonon spectrum and thermal properties from given force constants (19 atoms): 27 s on 4 vCPUs (Intel Xeon).", "phonopy, phonon density of states from given force constants (19 atoms): 10 s on 4 vCPUs (Intel Xeon).", "Together these used 215 vCPU-hours."]}}